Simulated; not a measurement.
{"title": "A matched pair for the selective deposition of HfO₂: HfCl₄, with no inhibitor, on Cu(111) and on hydroxylated SiC", "precursor": "HfCl₄ [hafnium tetrachloride]", "series": ["Selective deposition: each precursor, with no inhibitor, on two surfaces. The first is bare Cu(111), and the second is 4H-SiC(0001), with one OH on each top Si atom", "Selective deposition: HfCl₄ [hafnium tetrachloride], with no inhibitor, on two surfaces. The first is bare Cu(111), and the second is each member in turn"], "method": "Plane-wave PAW DFT, on periodic slabs. Learned potentials quenched any glass and proposed the poses and paths, and r²SCAN+rVV10 refined the lowest, so it gives the structures, bond lengths and charges. The other functionals' energies are single points on those structures, with hybrids only where the slab has a gap. A lower pose or path may exist, and only a few sorts of first reaction were searched.", "known_errors": "Such calculations failed our test of whether they predict a measured selectivity. A kinetic rule, which we fixed beforehand, turned their energies into a call of growth on one surface, on the other, or with no selectivity. It was right for 22 of 50 published cases (44%), where always saying “no selectivity” is right for 25. Of the 25 selective cases it got 6 and had 3 backwards, and it called 9 of the other 25 selective. Where all the functionals agreed it was right for 19 of 38. On 24 further cases it got 11, as does that same guess. This tests the slabs, the energies and that rule together, and says nothing of any one energy's accuracy. The simpler comparisons of rates that are given here weren't tested themselves, and neither they nor the methods' agreement should be read as a forecast of whether or where a film grows. Each surface is one small, ideal patch, which is taken to stay as it is. A rate is that of the most reactive site that was found, however scarce, so a face with few such sites can seem as reactive as one with many. Steps, grain boundaries, dirt, later reactions, the precursor's decomposition in the gas and the growth of nuclei are left out, so a ratio of first steps' rates isn't a film's selectivity. This method's transition states missed our check against measurements: r²SCAN+rVV10 put 18 of 19, mostly of small molecules on silicon and metals, lower against the gas than experiments do, and was off by 0.38 eV on average (76% of their mean size, or 3.7 decades in a rate at 250 °C), and rev-vdW-DF2 by 0.30 eV (59%). A second check judged r²SCAN+rVV10's mean errors by pass marks that we fixed beforehand. Its measurements are mostly of small molecules, and its desorptions mostly of weakly bound ones, near 200 K. The 55 free-energy barriers to desorption from metals were 22% off, mostly too high, which passes, but is no better than guessing one value for all (rev-vdW-DF2 was 30% off, mostly too low, and misses). Without Au and Ag r²SCAN+rVV10's error is 32%, which would miss. The 31 on bare oxides and graphite were 18% off, which passes (rev-vdW-DF2 was 29% off, and misses). The 20 prefactors of desorption were 1.5 decades off, mostly too high, which only just passes, but is no better than guessing one value for all. The 16 free-energy barriers to a first reaction on metals were 26% off, mostly too low, which misses (rev-vdW-DF2 was 26% off, mostly too low, and misses). The 14 free-energy barriers to a layer's decomposition on metals were 51% off, mostly too high, which misses, and is no better than guessing one value for all (rev-vdW-DF2 was 50% off, and misses). The worst was four times too high, in a perfect layer that left its fragments no free site, and 3 more layers gave no value. The 10 chances that a precursor reacts at a collision were 4.2 decades off, too high in 8, which misses, and is no better than guessing one value for all (rev-vdW-DF2 was 4.0 decades off, too high in 8, and misses). About half of those references are our estimates from the dose that saturates a face, whereas the calculation is for its best site. The 12 chances that H₂ or CH₄ reacts at a collision with a metal were 1.6 decades off, too high in 12, which passes (rev-vdW-DF2 was 1.0 decades off, too high in 10, and passes). The 43 full layers' densities were 27% off, which misses. On metals the outcome was right for 42 of 43 molecules that react on heating, and 18 of 27 that leave whole, which misses. Another 5 of its slowest cases hadn't ended. No rate was checked for a precursor of Mo, Ru or Hf, on a native oxide, or for any precursor on a layer.", "definitions": "Energies are electronic ones, in eV, with no zero-point term. A binding energy, a top and a reaction energy count from the surface and the molecule apart, and are negative where they lie lower. A reaction's top is its highest saddle, or what stands in for one, and its products may lie higher still. Its barrier is that top above the whole molecule's bound state, as it's given. No barrier was searched between that state and the gas or a path's start, so the desorption barrier is taken as the binding's size. A reaction's values are those of the site where its path was followed, and its product may lie lower at another. A table of the fastest reaction's rates takes each method's own fastest at each temperature. Where an earlier saddle is given, though, it does lie between the gas and the bound state, and the top is the highest after it. A star marks what is bound to the surface, and ·H a molecule or ligand that has taken up a hydrogen.", "rates": {"about": "Rates are by transition-state theory, from each named method's energies on r²SCAN+rVV10's structures, with a value for each temperature. The spread is the range of the methods' logarithms. rev-vdW-DF2 and optB88-vdW are close kin, so their agreement shows little. Gases are ideal, with their translation, rigid rotation, symmetry number and spin. Calculated vibrations are r²SCAN+rVV10's harmonic ones, of the whole molecule and of the surface's light atoms that it engages. A small imaginary one counts as real, and any under 50 cm⁻¹ is raised to that. Estimated vibrations come from a rule of ours, which turns a gas's rigid motions into soft vibrations and is fitted to calculated ones, so their prefactors are only typical ones. On 919 calculated states, most of them outside that fit, it misses the free energy's thermal part by 12% on average (about 13-fold in a rate at 280 °C), and by far more with bulky ligands, so it's shifted to match a like calculated state where there is one. Every site is taken to cover 0.2 nm², to match the calculated one, to ignore its neighbours and to trap each molecule that strikes it while it's empty. Desorption follows from that by detailed balance. Where an earlier saddle lies between the gas and the bound molecule, desorption has to cross that too. “At once” marks a constant over kT/h, about 10¹³ s⁻¹, where this theory fails and no spread is given. A reaction's rate is how fast an unreacted site is converted for good, if that were its only reaction. A product can fall back until its by-product leaves, or until a further step uses it up, which is assumed to take a second. Only the time that a site spends unreacted is counted, so a rate can exceed that step's. The rate includes the wait for a molecule, so it can't exceed the collisions, and methods that all reach that limit may still differ on the barrier. Tunnelling, other conformers and a weakly bound molecule's free gliding are left out, so the spread isn't the whole error. These are single steps on an ideal face, and not rates of growth.", "celsius": [150, 250, 350], "pressures_Pa": {"precursor": 10}}, "surfaces": {"Cu(111)": {"is": "bare Cu(111)", "work_function_eV": {"r²SCAN+rVV10": 4.93}}, "hydroxylated SiC": {"is": "4H-SiC(0001), with one OH on each top Si atom", "note": "The full, ordered layer is an idealised ending. It ends on a hexagonally stacked bilayer, which is one of this polytype's two sorts of terrace.", "slab's_band_edges_from_the_vacuum_eV": {"r²SCAN+rVV10": {"highest_filled": -5.78, "lowest_empty": -3.0}, "HSE06-D3(BJ)": {"highest_filled": -6.28, "lowest_empty": -2.91}}}}, "precursor_on_the_clean_surfaces": {"Cu(111)": {"cell": "0.88 nm², 64 atoms before the gas, 4×4 k-points and 510 eV", "whole_molecule": {"held_by": "4 bonds between its Hf and the face's Cu and 3 bonds between its Cl and the face's Cu", "shortest_distances_Å": {"its Hf to the face's Cu": 2.51, "its Cl to the face's Cu": 2.43}, "its_most_stretched_bond": "Hf–Cl, by 8%", "bader_charge_of_the_bound_molecule_e": -0.3, "binding_energy_eV": {"r²SCAN+rVV10": -1.24, "rev-vdW-DF2": -0.72, "optB88-vdW": -0.78, "spread": "0.52 eV (42%)"}, "vibrations": "calculated", "desorption": {"log10_prefactor_per_second_at_250_C": 16.5, "log10_rate_constant_per_second": {"r²SCAN+rVV10": [3.0, 5.6, 7.4], "rev-vdW-DF2": [9.2, 10.6, 11.6], "optB88-vdW": [8.5, 10.1, 11.1], "spread": [6.2, 5.0, 4.2]}}}, "fastest_reaction_by_r²SCAN+rVV10_at_250_C": {"equation": "HfCl₄ → HfCl₃* + Cl*", "doubts": ["Some of these results are doubtful; see the notes after them."], "sort": "scission of its Hf–Cl bond", "lengths_at_its_top_Å": {"Hf–Cl, parting": 2.95}, "bader_charge_of_the_gas's_atoms_at_its_end_e": -0.21, "barrier_eV": {"r²SCAN+rVV10": 0.13, "rev-vdW-DF2": 0.08, "optB88-vdW": 0.08, "spread": "0.05 eV (38%)"}, "top_eV": {"r²SCAN+rVV10": -1.11, "rev-vdW-DF2": -0.64, "optB88-vdW": -0.7, "spread": "0.47 eV (42%)"}, "reaction_energy_eV": {"r²SCAN+rVV10": -1.19, "rev-vdW-DF2": -0.71, "optB88-vdW": -0.77, "spread": "0.48 eV (40%)"}, "vibrations": "calculated", "log10_prefactor_per_second_at_250_C": 12.8, "notes_on_the_results": {"doubts": ["By r²SCAN+rVV10 at 250 °C its product mostly falls back, so its rate rests on the assumed further step, and would be higher if that is quicker, as when its parts move apart on the metal or one of them desorbs."]}}, "log10_rate_of_the_fastest_reaction_per_site_per_second": {"r²SCAN+rVV10": [0.0, -1.4, -3.1], "rev-vdW-DF2": [-4.6, -6.1, -7.0], "optB88-vdW": [-3.9, -5.5, -6.5], "spread": [4.6, 4.7, 3.9]}}, "hydroxylated SiC": {"cell": "0.98 nm², 132 atoms before the gas, 1×1 k-points and 540 eV", "whole_molecule": {"held_by": "3 bonds between its Hf and the face's O and 6 hydrogen bonds between its Cl and the face's H", "shortest_distances_Å": {"its Hf to the face's O": 2.23, "its Cl to the face's H": 2.14}, "its_most_stretched_bond": "Hf–Cl, by 7%", "bader_charge_of_the_bound_molecule_e": -0.02, "binding_energy_eV": {"r²SCAN+rVV10": -1.12, "rev-vdW-DF2": -0.83, "optB88-vdW": -1.06, "HSE06-D3(BJ)": -1.27, "ωB97M-V": -1.27, "spread": "0.44 eV (39%)"}, "vibrations": "calculated", "desorption": {"log10_prefactor_per_second_at_250_C": 13.5, "log10_rate_constant_per_second": {"r²SCAN+rVV10": [1.9, 4.1, 5.6], "rev-vdW-DF2": [3.3, 5.3, 6.6], "optB88-vdW": [3.2, 5.2, 6.5], "HSE06-D3(BJ)": [1.6, 3.8, 5.4], "ωB97M-V": [1.1, 3.5, 5.1], "spread": [2.2, 1.8, 1.5]}}}, "fastest_reaction_by_r²SCAN+rVV10_at_250_C": {"equation": "O–H* + HfCl₄ → O–HfCl₃* + HCl", "doubts": ["Some of these results are doubtful; see the notes after them."], "sort": "exchange of its Cl with the face's O–H", "lengths_at_its_top_Å": {"O–H, parting": 1.11, "H–Cl, forming": 1.67, "Hf–O, forming": 2.15}, "earlier_saddle_on_the_way_to_the_bound_molecule_eV": {"r²SCAN+rVV10": -0.21, "rev-vdW-DF2": -0.03, "optB88-vdW": -0.25, "HSE06-D3(BJ)": -0.32, "ωB97M-V": -0.28, "spread": "0.29 eV (138%)"}, "barrier_eV": {"r²SCAN+rVV10": 0.29, "rev-vdW-DF2": 0.25, "optB88-vdW": 0.26, "HSE06-D3(BJ)": 0.34, "ωB97M-V": 0.42, "spread": "0.17 eV (59%)"}, "top_eV": {"r²SCAN+rVV10": -0.83, "rev-vdW-DF2": -0.58, "optB88-vdW": -0.8, "HSE06-D3(BJ)": -0.93, "ωB97M-V": -0.85, "spread": "0.35 eV (42%)"}, "reaction_energy_with_the_by_product_in_the_gas_eV": {"r²SCAN+rVV10": -1.04, "rev-vdW-DF2": -0.84, "optB88-vdW": -1.02, "HSE06-D3(BJ)": -1.18, "ωB97M-V": -1.2, "spread": "0.36 eV (35%)"}, "desorption_barrier_of_the_by_product_eV": {"r²SCAN+rVV10": 0.39, "rev-vdW-DF2": 0.35, "optB88-vdW": 0.42, "HSE06-D3(BJ)": 0.39, "ωB97M-V": 0.37, "spread": "0.07 eV (18%)"}, "vibrations": "calculated and estimated", "log10_prefactor_per_second_at_250_C": 13.9, "notes_on_the_results": {"doubts": ["Its top has no imaginary vibration among the atoms that were moved, so it's very flat, or needs more of the face to move.", "Its path starts from a form in which the molecule has made an adduct. The one way there that DFT traced has a saddle above the rest of its path, at about -0.21 eV in r²SCAN+rVV10. The bound molecule lies behind that too, so it counts in the rate from the gas, but not in the barrier from there. Another way might be lower."]}}, "log10_rate_of_the_fastest_reaction_per_site_per_second": {"r²SCAN+rVV10": [0.9, 0.6, 0.4], "rev-vdW-DF2": [-1.2, -1.1, -1.0], "optB88-vdW": [1.4, 1.0, 0.7], "HSE06-D3(BJ)": [2.2, 1.6, 1.3], "ωB97M-V": [1.8, 1.3, 1.0], "spread": [3.4, 2.7, 2.3]}}}, "comparison": {"about": "These are calculated steps on ideal slabs, and no forecast of whether or where a film grows, even where the methods agree. A rule that we built on such steps called 22 of 50 published cases of selective deposition rightly (44%), where always saying “no selectivity” gets 25. What follows comes from the same states as the rates above. The precursor's uptake is how often an empty site gains it for at least a second. Where the bound molecule stays that long, every collision is assumed to count, less any that a calculated saddle before that state turns back. Otherwise it's the collisions times the chance of its likeliest reaction that leaves its central atom there. It has a range where a product can fall back or carry that atom off, or where the whole molecule, if it ignored its neighbours, would fill most sites but leaves within a second, as the further step that uses that state up takes a second or no time. Where r²SCAN+rVV10 has a by-product leave within that second, its calculated exit is the further step, and gives no range.", "log10_of_the_precursor's_uptake_on_Cu(111)_over_that_on_hydroxylated SiC": {"r²SCAN+rVV10": ["0.2 to 3.3", "-2.0 to 3.5", "-3.5 to 3.7"], "rev-vdW-DF2": ["-3.5 to 5.3", "-5.0 to 5.2", "-6.0 to 5.0"], "optB88-vdW": ["-5.3 to 2.8", "-6.4 to 3.1", "-7.2 to 3.3"], "spread": [5.5, 4.4, 3.7]}, "at_250_C": "By r²SCAN+rVV10, on Cu(111) the precursor is taken up by reacting (HfCl₄ → HfCl₃* + Cl*), at about 10^-1 s⁻¹, or at about 10^4 s⁻¹ if that product, which can fall back, is used up at once. On hydroxylated SiC the precursor is taken up by reacting (O–H* + HfCl₄ → O–HfCl₃* + HCl), at about 10^1 s⁻¹. On hydroxylated SiC that reaction may have an easier way than the one that is given, so the rate may be too low. Its calculated uptake is left undecided between the two by all 3 methods."}, "run_times": {"about": "Measured hours of all the calculations that this pair draws on, most of which other records share. A card is a GPU.", "programs": ["dft", "dft", "PET-MAD-S 1.6.0", "simple-dftd3 1.7"], "r²SCAN+rVV10": {"core_hours": 106.24}, "rev-vdW-DF2": {"core_hours": 10.4}, "optB88-vdW": {"core_hours": 9.96}, "HSE06-D3(BJ)": {"core_hours": 8.86}, "ωB97M-V": {"core_hours": 26.62}, "searches, and other runs": {"core_hours": 60.32, "card_hours": 0.07}}}